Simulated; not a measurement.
{"formula": "FeRhIr2", "space_group": "P4/mmm", "property": "Mössbauer parameters", "of": {"nucleus": "57Fe"}, "method": {"name": "r²SCAN", "program": "dft", "known_error": ""}, "notes": ["The parameters are for atoms at rest. Velocities are for the γ ray of 14.41 keV. The splitting has the sign of eQVzz, for the excited level's tabulated quadrupole moment Q of +160 mb (Stone, IAEA, INDC(NDS)-0833, 2021).", "The isomer shift is against α-iron, at room temperature, from the density at the nucleus by a straight line that is fitted to the measured shifts of 37 sites. A negative field opposes the moment. The field's orbital and dipolar parts are left out. It isn't given as a value for a metal that is under two thirds Fe or has a platinum metal, since in our tests it was 8 to 20 T too small in FeNi, FePt and FeRh, so a small one can even have the wrong sign.", "Spin–orbit coupling is left out, which can move the gradients at and beside Ir. In our tests it moved some heavy elements' by next to nothing, and Bi's in Bi₂Se₃ by over half.", "The gradients are those of the magnetic state, whose order, uneven filling of the orbitals or slight distortion can give a site a gradient or an asymmetry that the structure's symmetry forbids.", "The remaining notes are on the crystal's structure and ground state.", "r²SCAN puts the magnetic metals Cr, Fe and Co too low in energy beside many of their compounds, so one that has been made can seem unstable, most of all where that element is among its competing phases.", "r²SCAN can give a metal moments that are too large, or that the real one lacks, and can choose the wrong order."], "structure": {"cell": {"a": 2.712, "c": 7.381}, "sites": [["Fe", "1a", 0, 0, 0], ["Rh", "1b", 0, 0, 0.5], ["Ir", "2h", 0.5, 0.5, 0.2402]], "relaxed_in": "r²SCAN", "starting_structure": "a calculated one from the Alexandria database"}, "values": {"sites": {"Fe": {"isomer_shift_mm_per_s": 0.08, "quadrupole_splitting_mm_per_s": -0.29, "Vzz_1e21_V_per_m2": -1.76, "asymmetry": 0, "Vzz_axis": "along c", "contact_hyperfine_field_T": null, "spin_moment_in_atomic_sphere_μB": 3.03}}}, "ground_state": {"method": "r²SCAN", "program": "dft", "energy_above_hull_meV_per_atom": 53, "magnetic_order": "antiferromagnetic"}, "notes_on_the_results": {"notes": ["At Fe the calculation gives a contact hyperfine field of −3.4 T.", "By Löwdin's projections, Fe's d orbitals hold 6.53 electrons, and dxy + dx²−y² − (dxz + dyz)/2 − dz² is −0.01, with z along the axis of Vzz. These counts move charge from anions to cations, so they compare only between sites with like neighbours, and to about 0.03 electron. A positive imbalance makes Vzz more positive, but uneven p orbitals, which aren't counted, often outweigh it."]}, "run_times": {"this_property": ["r²SCAN single point with electric field gradients, 2 runs (8 atoms, spin-polarised): 18 s (1,690 k-points) and 44 s (3,584 k-points) on 16 vCPUs (Intel Xeon).", "r²SCAN single point (8 atoms, 810 k-points, spin-polarised): 64 s on 4 vCPUs (Intel Xeon).", "Together these used 21 vCPU-minutes."]}}